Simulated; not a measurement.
{"property": "adsorption energy", "adsorbate": "SiH3", "adsorbate_name": "silyl radical", "adsorbate_formula": "H3Si", "surface": "Ir(111), with a quarter layer of O in fcc hollows (2×2)", "series": ["Adsorption of SiHx on Ir(111), with a quarter layer of O in fcc hollows (2×2), changing the number of H"], "definition": "The energy of the slab with one adsorbate, less those of the relaxed clean slab and the free adsorbate, so that a negative one means binding. It has no zero-point, thermal or spin–orbit term.", "method": "Plane-wave PAW DFT, with a dipole correction and Gaussian smearing of 0.2 eV, extrapolated to none. r²SCAN+rVV10 relaxed the slabs at a cutoff of 570 eV with a shifted 2×2 mesh, and their energies are single points with a shifted 3×3 mesh. rev-vdW-DF2, vdW-DF2 and RPBE each relaxed the lowest structure and its references again, with no search of its own (so a looser form may be lower in it) and with the slab scaled to its own lattice, at 510 eV (570 for vdW-DF2). The free adsorbate is in a box, at Γ with 0.01 eV of smearing. The DFT code's cutoffs are the middle of a smooth edge, and its single points have its search for lower electronic states. The slab's runs have no spin, and that with the adsorbate was tested for a magnetic state.", "slab": "The slab was cut from the bulk crystal, with 4 atomic layers. The lowest 2 are held at the bulk's places. Its cell has 64 Ir and 4 O, and one adsorbate on one side, which is 0.98 per nm².", "search": "The learned potential PET-MAD with D3 and another learned potential proposed poses from 208 starts and 48 further moves. DFT took a few steps in 10 trials, and went on to relax 4. The search was for the whole molecule, and didn't look for its reactions, whose products may lie much lower. Starts were put in contact, so a barrier may lie between the gas and a structure here.", "known_errors": "This sort of face wasn't checked against measurements. On others r²SCAN+rVV10 mostly bound small adsorbates too strongly, with mean errors of 23% for atoms, radicals and CO on bare metals, 31% for other molecules there and 41% on bare conducting compounds. Against the RPA on its own structures, on Cu, Ru, Mo and TiN, r²SCAN+rVV10 bound molecules more strongly by 0.42 eV on average (44%, in 38 cases), and atoms and radicals by 0.45 eV (12%, in 17). rev-vdW-DF2 did so by 21% and 13%. In 70 random cases, two searches that were at least as thorough as this one differed by over 0.05 eV in five (by up to 1.2 eV, or about 50%), and in a sixth only one of them found a minimum with the molecule whole. So a lower structure is missed in a few per cent or more. In 25 cases, 1.3 to 2 times the area moved the energy by 0.02 eV on average (1%), and 0.19 at most. On ten metallic faces two more held layers moved CO's and O's energies by 0.06 eV on average (2%), and by 0.13 at most. ", "adsorption_energy_eV": {"r²SCAN+rVV10": -2.87, "rev-vdW-DF2": -2.75, "vdW-DF2": -2.32, "RPBE": -2.11}, "agreement": "The 4 functionals agree on the sign. They span 0.76 eV, or 26% of r²SCAN+rVV10's value.", "lower_product_from_another_start": {"about": "So in r²SCAN+rVV10 the whole adsorbate is at best metastable. The barrier to this wasn't calculated and may be high, and other products may lie lower.", "binding": "It is split into Si (bonded to the surface's Ir and O), OH (with O from the slab, with no bond to the surface) and 2 × H (bonded to the surface's Ir). Within the adsorbate 3 Si–H bonds opened. Within the slab 3 Ir–O bonds opened.", "energy_from_the_same_zero_eV": {"r²SCAN+rVV10": -6.19, "rev-vdW-DF2": -5.75, "vdW-DF2": -4.36, "RPBE": -5.28}}, "in_r²SCAN+rVV10": {"geometry": {"about": "A bond here is a distance within 0.4 Å of the sum of two covalent radii, or 0.3 Å with H.", "binding": "Its Si is bonded to 1 Ir of the surface.", "bonds_to_the_surface": {"adsorbate Si (which had bonds to 3 H) to surface Ir": {"ang": [2.39], "bond_index_ICOBI": [0.67]}}, "height_of_its_lowest_Si_over_the_outermost_O_ang": 1.22, "its_most_changed_bonds_free_and_adsorbed_ang": {"Si–H": [[1.482, 1.489], [1.482, 1.489], [1.482, 1.489]]}, "angles_free_and_adsorbed_deg": {"at its bonded Si": [[111.5, 111.5, 111.5], [107.6, 108.1, 108.1]]}, "largest_move_in_the_slab_but_for_H_ang": {"Ir": 0.1}, "shortest_distance_to_its_periodic_images_ang": 8.43}, "parts_of_the_energy_eV": {"straining_the_slab": 0.06, "straining_the_adsorbate": 0.02, "joining_the_two_in_those_shapes": -2.95}, "rVV10's_term_within_the_whole_eV": -0.27, "bader_charges_e": {"net_on_the_adsorbate's_atoms": 0.52, "at_its_closest_bonds_before_and_after": {"adsorbate Si (which had bonds to 3 H)": [2.07, 2.56], "surface Ir": [-0.06, -0.57]}}, "dipole_of_the_free_adsorbate_debye": 0.02, "work_function_clean_and_covered_eV": [5.76, 5.82], "d_band_centre_of_the_clean_site_from_the_fermi_level_eV": {"Ir": -2.27}, "moments_muB": {"free_adsorbate": 1.0, "clean_slab": 0.0, "slab_with_the_adsorbate": 0.0, "of_which_on_the_adsorbate_by_hirshfeld": 0.0}, "vibrations": {"about": "Harmonic and unscaled. The slab is fixed. Modes against the surface are rough, and those under 100 cm⁻¹ aren't listed.", "free_per_cm": [2242, 2241, 2203, 932, 931, 718], "adsorbed_per_cm": [2182, 2182, 2172, 928, 926, 882, 532, 532, 307], "change_of_zero_point_energy_on_adsorption_eV": 0.1}, "other_relaxed_structures": [{"binding": "Its Si is bonded to 1 O of the surface.", "closest_bonds": ["adsorbate Si (which had bonds to 3 H) to surface O (which had bonds to 3 Ir), 1.67 Å"], "energy_from_the_same_zero_eV": -2.83}], "structure": {"about": "In Å, from the slab's nearest atom, with z along the outward normal.", "cell_ang": [[10.844, 0.0, 0.0], [-5.422, 9.391, 0.0], [0.0, 0.0, 25.0]], "adsorbate": ["Si -0.02 0.01 2.39", "H -1.21 -0.71 2.92", "H -0.07 1.41 2.92", "H 1.20 -0.65 2.93"], "nearest_atoms_of_the_slab": ["Ir 0.00 0.00 0.00", "O -2.72 1.57 1.17", "O 2.72 1.57 1.17", "O 0.00 -3.14 1.17", "Ir -1.30 2.39 -0.03", "Ir -1.42 -2.32 -0.03", "Ir -2.72 -0.07 -0.03", "Ir 2.71 -0.06 -0.03", "Ir 1.30 2.39 -0.03", "Ir 1.41 -2.32 -0.03"]}}, "as_the_other_functionals_relaxed_it": {"rev-vdW-DF2": {"lattice_longer_by_percent": 0.6, "bond_from_its_Si_to_Ir_ang": 2.41}, "vdW-DF2": {"lattice_longer_by_percent": 4.0, "bond_from_its_Si_to_Ir_ang": 2.46}, "RPBE": {"lattice_longer_by_percent": 1.4, "bond_from_its_Si_to_Ir_ang": 2.44}}, "orbital_levels_from_the_vacuum_eV": {"about": "An empty level within 1.2 eV of the vacuum is left out.", "r²SCAN+rVV10": {"free_adsorbate": {"highest_filled": -5.62, "lowest_empty": -2.9}}}, "runs_below": "They are those on the slab with its adsorbate, and any that ran out of memory. The references' had like inputs, and are left out with their warnings. The first steps were stopped after six on purpose, which the DFT code can call a failure.", "run_times": ["relaxations with a learned potential, and not DFT (72 atoms): 14 s on one shared H100.", "search for poses with the learned potential PET-MAD-S 1.6.0 and D3 (72 atoms): 999 s on 16 vCPUs (AMD EPYC).", "r²SCAN+rVV10 first steps from several poses in the DFT code, 3 runs (72 atoms): 564 to 1,794 s each on 8 vCPUs (Intel Xeon).", "r²SCAN+rVV10 relaxation, 2 runs (72 atoms): 369 to 589 s each on 8 vCPUs (AMD EPYC, Intel Xeon).", "r²SCAN+rVV10 forces at displaced structures, for vibrations, in the DFT code (72 atoms): 1,240 s on 8 vCPUs (AMD EPYC).", "r²SCAN+rVV10 single point (72 atoms): 1,426 s on 16 vCPUs (AMD EPYC).", "r²SCAN+rVV10 single point, 2 runs (72 atoms): 487 to 1,438 s each on 8 vCPUs (AMD EPYC, Intel Xeon).", "rev-vdW-DF2 relaxation, 2 runs (72 atoms): 68 to 152 s each on 8 vCPUs (AMD EPYC).", "rev-vdW-DF2 single point, 2 runs (72 atoms): 102 to 268 s each on 8 vCPUs (AMD EPYC, Intel Xeon).", "vdW-DF2 relaxation, 2 runs (72 atoms): 242 to 460 s each on 8 vCPUs (AMD EPYC, Intel Xeon).", "vdW-DF2 single point, 2 runs (72 atoms): 149 to 169 s each on 8 vCPUs (Intel Xeon).", "RPBE relaxation, 2 runs (72 atoms): 110 to 181 s each on 8 vCPUs (AMD EPYC, Intel Xeon).", "RPBE single point, 2 runs (72 atoms): 96 to 206 s each on 8 vCPUs (AMD EPYC, Intel Xeon)."]}